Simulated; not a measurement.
{"formula": "SrMgIrZn2", "space_group": "P4/mmm", "property": "relaxed structure and formation energy", "method": {"name": "r²SCAN", "program": "dft", "known_error": "On alloys and other crystals with few anions or none in our tests, it missed measured formation enthalpies by 0.05 eV per atom and volumes by 1.5% on average. Its competing phases and elements may have used any of our builds. Put on one zero, their energies agreed within 0.13 meV per atom in nine of ten, but about one magnetic run in fifty ended in another state."}, "notes": ["A learned potential took the relaxation's first steps, and DFT finished it. No distortion of lower symmetry was looked for, except any that an order of spins or orbitals brings, so the crystal may be unstable against one.", "The values with spin–orbit coupling rest on a further run, with no atom moved. All the others leave it out.", "The hull is built from a list of measured and predicted phases of these elements, in the same method. Most of those were relaxed by a learned potential and then loosely by DFT, which in a few left the potential's cell as it was.", "In our tests the cohesive energies of 22 transition metals missed by 0.4 eV per atom on average, and a compound carries its elements' errors in proportion.", "The states at the Fermi level are averaged over about 0.1 eV.", "The formation energy is relative to fcc Sr (ferromagnetic in r²SCAN, unlike the real metal; the moments lower that metal by about 8 meV per Sr atom), hcp Mg, fcc Ir and hcp Zn.", "Our list of phases has no other structure of this formula, so none was compared."], "values": {"formation_energy_eV_per_atom": -0.3, "energy_above_hull_meV_per_atom": 67, "cohesive_energy_eV_per_atom": 3.01, "band_gap_eV": 0.0, "states_at_fermi_level_per_eV_per_atom": 0.37, "unenhanced_sommerfeld_coefficient_mJ_per_K2_per_mol_of_atoms": 0.88, "density_g_per_cm3": 6.24, "volume_Å3_per_atom": 23.16, "magnetic_order": "none", "formation_energy_with_spin_orbit_eV_per_atom": -0.293, "band_gap_with_spin_orbit_eV": 0.0, "states_at_fermi_level_with_spin_orbit_per_eV_per_atom": 0.38, "dimensions_of_bonding": 3, "is_polar": false, "nearest_neighbours_Å": {"Ir–Zn": 2.43, "Mg–Ir": 2.44, "Sr–Mg": 3.44}, "neighbours": {"Sr": "4 Mg at 3.44 Å and 8 Zn at 3.45 Å [cuboctahedron]", "Mg": "2 Ir at 2.44 Å (180° apart), 4 Sr at 3.44 Å and 8 Zn at 3.45 Å", "Ir": "4 Zn at 2.43 Å and 2 Mg at 2.44 Å", "Zn": "2 Ir at 2.43 Å (180° apart), 4 Zn at 3.44 Å, 4 Sr at 3.45 Å and 4 Mg at 3.45 Å"}, "lowest_mixture_of_other_formulas": [{"formula": "Mg2IrZn", "space_group": "Cmcm", "share_of_atoms": 0.3, "formation_energy_eV_per_atom": -0.406, "structure_is_by_analogy": true}, {"formula": "Sr3IrZn2", "space_group": "Pnma", "share_of_atoms": 0.3, "formation_energy_eV_per_atom": -0.308, "structure_is_from": "Alexandria"}, {"formula": "SrIrZn3", "space_group": "P4/nmm", "share_of_atoms": 0.25, "formation_energy_eV_per_atom": -0.379, "structure_is_from": "OQMD"}, {"formula": "Mg2IrZn3", "space_group": "R-3m", "share_of_atoms": 0.15, "formation_energy_eV_per_atom": -0.386, "structure_is_from": "Alexandria"}], "energy_above_that_mixture_meV_per_atom": 67}, "structure": {"cell": {"a": 4.868, "c": 4.886}, "sites": [["Sr", "1a", 0, 0, 0], ["Mg", "1c", 0.5, 0.5, 0], ["Ir", "1d", 0.5, 0.5, 0.5], ["Zn", "2e", 0, 0.5, 0.5]], "relaxed_in": "r²SCAN", "before_relaxation": {"source": "a calculated one from the Alexandria database", "space_group": "P4/mmm", "cell": {"a": 4.928, "c": 4.928}, "sites": [["Sr", "1a", 0, 0, 0], ["Mg", "1c", 0.5, 0.5, 0], ["Ir", "1d", 0.5, 0.5, 0.5], ["Zn", "2e", 0, 0.5, 0.5]]}}, "notes_on_the_results": {"notes": ["No lower state came from starting with parallel spins."]}, "run_times": {"relaxation_and_ground_state": ["The learned potential PET-MAD, first guess at the structure, which DFT may not use (5 atoms): 12 s on 4 vCPUs (AMD EPYC).", "r²SCAN single point, 5 runs (5 atoms): from 6 s (250 k-points, spin-polarised, light settings) to 13 s (686 k-points) on 4 vCPUs (Intel Xeon), summing to 45 s.", "r²SCAN relaxation, 2 runs (5 atoms): 12 s (686 k-points, 4 steps) and 16 s (320 k-points, 5 steps) on 4 vCPUs (Intel Xeon).", "r²SCAN single point with band energies (5 atoms, 360 k-points, bands at 193 k-points): 16 s on 4 vCPUs (Intel Xeon).", "r²SCAN single point with density of states (5 atoms, 216 k-points, 1,728-point k-mesh for the density of states): 19 s on 4 vCPUs (Intel Xeon).", "r²SCAN+SOC single point with density of states (5 atoms, 216 k-points, 1,728-point k-mesh for the density of states): 9 s on 16 vCPUs (AMD EPYC).", "Together these used 10 vCPU-minutes."]}}